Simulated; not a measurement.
{"formula": "Lu3IrO7", "space_group": "P2_1/m", "property": "refractive index and optical absorption", "method": {"name": "r²SCAN by independent particles, moved to HSE06's gap, without excitons, local fields, phonons or spin–orbit coupling", "program": "dft", "known_error": "We have no test on magnets, and in our tests on 54 other crystals with direct gaps over 1.2 eV, it missed the refractive index measured below the gap by 3% on average."}, "notes": ["Spin–orbit coupling, which is left out, may change the gap and this spectrum.", "r²SCAN puts lutetium's filled 4f level too high, so it may form the valence top here or mix into it, where a real crystal's doesn't.", "The onsets share the error of HSE06's gap. In our one test on a magnet of a 4d or 5d metal HSE06's gap was about 2 eV wider than the measured one, and in 44 magnetic insulators of 3d metals it missed by 0.7 eV on average.", "The remaining notes are on the crystal's structure and ground state.", "The ground state's band edges weren't searched for again with spin–orbit coupling, so its gap with that may be too wide. The ground state's two gaps alone don't show whether spin–orbit coupling has inverted the bands.", "The magnetic orders were compared without spin–orbit coupling, which is strong on Ir, and can change which is lowest.", "r²SCAN can choose the wrong magnetic order, or give one to a crystal that really has none."], "caution": "Some of these results are doubtful; see the notes after them.", "structure": {"cell": {"a": 6.183, "b": 7.213, "c": 6.373, "beta": 109.15}, "sites": [["Lu", "2a", 0, 0, 0], ["Lu", "2e", 0.0655, 0.25, 0.5127], ["Lu", "2e", 0.5134, 0.25, 0.0568], ["Ir", "2d", 0.5, 0, 0.5], ["O", "2e", 0.146, 0.25, 0.872], ["O", "2e", 0.4047, 0.25, 0.3895], ["O", "2e", 0.8931, 0.25, 0.16], ["O", "4f", 0.1861, 0.539, 0.4603], ["O", "4f", 0.4164, 0.5346, 0.1698]], "relaxed_in": "r²SCAN", "starting_structure": "a guess, made by putting other elements into another crystal's structure, and relaxing or resizing it with learned potentials"}, "values": {"refractive_index_at_long_wavelengths": 2.41, "electronic_permittivity": 5.82, "refractive_index_at_589_nm": 2.56, "refractive_index_at_589_nm_by_polarisation": {"along b": 2.19, "at 10° from c": 2.5, "nearly perpendicular to the bc plane": 3.03}, "birefringence_at_long_wavelengths": 0.186, "birefringence_at_589_nm": 0.84, "abbe_number": null, "onset_of_direct_absorption_at_1_per_μm_eV": 1.84, "onset_above_band_gap_eV": 0.03, "onset_of_direct_absorption_at_10_per_μm_eV": 1.93, "direct_absorption_at_589_nm_per_μm": 11, "efficiency_of_an_ideal_solar_cell_0.5_μm_thick_by_direct_absorption_percent": 25.8}, "ground_state": {"method": "r²SCAN", "program": "dft", "energy_above_hull_meV_per_atom": 33, "magnetic_order": "antiferromagnetic"}, "notes_on_the_results": {"notes": ["Every transition is moved up by 1.27 eV, which makes the least direct gap 1.84 eV, as in HSE06. The band gap in HSE06 is 1.81 eV, and without phonons nothing is absorbed between the two.", "The transition across r²SCAN's least direct gap is weak: its Kane energy 2|p|²/m is 0.03 eV, as a mean over polarisations. The first transition at that point whose mean Kane energy is 1 eV or more lies 2.90 eV higher. But absorption is strong just above that gap, so the transition across the least direct gap doesn't describe the edge.", "Some polarisation reaches 1 per μm at 1.84 eV, and at 1.97 eV all of them do, a spread of 0.14 eV. The first polarisation lies along b and the last at 4° from a, 90° apart.", "Up to 9 eV, the mean ε₂, smoothed, has 5 peaks, of which the lowest in energy and the most prominent are 2.8 at 2.1 eV, 3.5 at 2.6 eV, 3.4 at 3.9 eV and 4.2 at 7.4 eV.", "Light of 589 nm lies above the direct gap, so the index there is the real part of a complex one, which we haven't tested and which can change fast with the wavelength. The mean index doesn't rise from 656 nm to 486, where it is 3.04 and 2.90, so it has no Abbe number.", "Sunlight (AM1.5G) offers 19.5 mA/cm² above the band gap of 1.81 eV, of which a film 500 nm thick on a mirror, with no reflection at its front, absorbs 18.6. With only the radiative loss of a perfect absorber with that gap, a film's efficiency would be 25.8%. That is as uncertain as the absorption near the edge.", "The shift exceeds the gap that it corrects, so the strength of the absorption near the edge is uncertain. Where that absorption is strong, the index is uncertain too, even at long wavelengths. In a magnet one shift for all transitions is crude, and those within an ion's own shell, which colour many such crystals, are missing. If p, d or f levels of Ir form a band edge, spin–orbit coupling mixes them, which can brighten a weak or forbidden transition, though not one that parity forbids, and can shrink the spread between polarisations.", "HSE06 can hold up moments and open a false gap in a compound of a 4d or 5d metal that is really a metal, as many ruthenates and molybdates are.", "The remaining notes are on the crystal's structure and ground state.", "The crystal's relaxation began in space group Cmcm with 22 atoms in the primitive cell, and didn't keep that symmetry.", "Against the structure on which the magnetic orders were first compared, the lowest one's relaxation strains the crystal by up to 1.9% and shifts atoms by up to 0.16 Å.", "Without a U, the gap in r²SCAN of a compound with moments on an open d shell can be several times too narrow.", "By the formula's charges, its Ir has four 5d electrons, and in an octahedron spin–orbit coupling usually leaves such an ion with no moment (J = 0). So the real crystal may well have no moments on Ir, and no order of them. In our tests K₂OsBr₆ and Ba₂YIrO₆ kept their moments even with the coupling, though both are really non-magnetic (Warzanowski et al., doi:10.1103/PhysRevB.108.125120, 2023; and Hammerath et al., arXiv:1707.06027, 2017)."]}, "run_times": {"this_property": ["HSE06 single point with band energies (44 atoms, 18 k-points, bands at 11 k-points, spin-polarised): 3.0 min on 32 vCPUs (AMD EPYC).", "r²SCAN single point with independent-particle optics, 2 runs (44 atoms, 192 k-points, spin-polarised): 3.0 min (1 k-point for the optics, 135 empty bands) and 3.0 h (200 empty bands) on 16 vCPUs (AMD EPYC).", "Together these used 51 vCPU-hours."]}}